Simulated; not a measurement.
{"formula": "RbTl2SbO4", "space_group": "Cm", "property": "Bader charges", "method": {"name": "r²SCAN, with Bader's analysis of the density", "program": "our DFT code", "known_error": "In our tests on over 100 crystals, our DFT code's and VASP's mean charges of an element differed by 0.01 e in the median, and by about 0.3 e at most, in perchlorates, where our DFT code's match a calculation with all the electrons."}, "notes": ["A Bader charge is not an oxidation state: in a salt it's usually smaller, and in an alloy it also counts how the atoms share the space.", "Our own script averages the atoms' charges, and gives any maximum of the density on a bond between two like atoms of a non-metal or metalloid to those atoms.", "The values leave out spin–orbit coupling.", "The remaining notes are on the crystal's structure and ground state.", "The gap in r²SCAN is typically 20 to 30% too narrow, by our tests."], "structure": {"cell": {"a": 10.893, "b": 6.105, "c": 6.945, "beta": 128.65}, "sites": [["Rb", "2a", 0, 0, 0], ["Tl", "2a", 0.2152, 0, 0.7375], ["Tl", "2a", 0.4987, 0, 0.4152], ["Sb", "2a", 0.758, 0, 0.2082], ["O", "2a", 0.5569, 0, 0.1229], ["O", "2a", 0.9199, 0, 0.5492], ["O", "4b", 0.2848, 0.2465, 0.0798]], "relaxed_in": "r²SCAN", "starting_structure": "a calculated one from the Alexandria database"}, "values": {"mean_charges_e": {"Rb": 0.86, "Tl": 0.71, "Sb": 2.76, "O": -1.26}, "mean_basin_volumes_Å3": {"Rb": 27.1, "Tl": 33.5, "Sb": 13.8, "O": 18.1}}, "ground_state": {"method": "r²SCAN", "program": "our DFT code", "energy_above_hull_meV_per_atom": 73, "magnetic_order": "none"}, "notes_on_the_results": {"notes": ["The remaining notes are on the crystal's structure and ground state.", "The crystal's relaxation began in space group P1 with 8 atoms in the primitive cell, and ended within 0.03 Å of the higher symmetry of space group Cm."]}, "run_times": {"this_property": ["Our DFT code, r²SCAN single point with Bader charges (8 atoms, 6×6×6 k-mesh): 46 s on 4 vCPUs (Intel Xeon)."]}}